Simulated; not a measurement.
{"formula": "Pr4O4Se3", "space_group": "Amm2", "property": "second-order optical susceptibility", "method": {"name": "r²SCAN perturbation theory to third order, for the electrons at low frequency with the ions held", "program": "Our DFT code, with our own scripts for the figures over directions", "known_error": "In our tests on 17 crystals with gaps over 1.5 eV in r²SCAN, a main entry was typically 15% from the one measured with infrared light and at worst 3 times it, in NaNO₂, and small entries were far rougher."}, "notes": ["The response has local fields but no excitons, and keeps r²SCAN's own gap, which is about 1.8 eV on its k-mesh, though a mesh can miss the band edges.", "d is half of χ⁽²⁾, in Voigt's notation with x, y and z along a, b and c. Symmetry, and Kleinman's at low frequency, gives the entries that aren't listed, and all change sign in the inverted crystal.", "A powder's d is Kurtz and Perry's root mean square over orientations, which ignores phase matching. The largest d is a size, without its sign.", "Miller's ratio is the powder's d over the cube of the mean linear susceptibility.", "The tests that give the known error had no compound of Pr.", "The remaining notes are on the crystal's structure and ground state.", "Pr is calculated as trivalent, with its 4f electrons held in the core, so their moment and levels are left out. Its PAW file is pslibrary's, regenerated with an added f projector that was set by agreement with VASP.", "Pr's filled 4f level can really lie above the anions' bands, and narrow the gap greatly.", "The gap in r²SCAN is typically 20 to 30% too narrow, by our tests."], "caution": "Some of these results are doubtful; see the notes after them.", "values": {"powder_d_pm_per_V": 26.7, "largest_d_with_pump_and_harmonic_polarised_alike_pm_per_V": 47.7, "light_polarised_for_that_d": "at θ = 54° from z and φ = 0° from x", "d_pm_per_V": {"d31": -40.9, "d33": -2.38, "d32": -0.02}, "refractive_indices_for_light_polarised": {"along a": 3.334, "along b": 2.337, "along c": 2.218}, "miller_ratio_pm_per_V": 0.114}, "structure": {"cell": {"a": 8.551, "b": 4.058, "c": 13.087}, "sites": [["Pr", "2a", 0, 0, 0], ["Pr", "2b", 0.5, 0, 0.0171], ["Pr", "4c", 0.2366, 0, 0.6838], ["O", "2a", 0, 0, 0.5878], ["O", "2b", 0.5, 0, 0.6154], ["O", "4c", 0.2438, 0, 0.0878], ["Se", "2a", 0, 0, 0.3116], ["Se", "4c", 0.3549, 0, 0.3556]], "relaxed_in": "r²SCAN", "starting_structure": "a measured one from the Crystallography Open Database"}, "ground_state": {"method": "r²SCAN", "program": "our DFT code", "energy_above_hull_meV_per_atom": 0, "magnetic_order_without_4f_moments": "none"}, "notes_on_the_results": {"notes": ["The k-points, the basis and the real-space grids leave an error of up to about 5% of the largest entry of χ⁽²⁾. That is the program's own bound, whose part from the k-points was 2 to 25 times the true error in our tests."]}, "run_times": {"this_property": ["Our DFT code, r²SCAN DFPT Raman tensors and χ⁽²⁾ with their ground state, 2 runs (11 atoms): 89 min (108 k-points, 2,048-point non-uniform k-mesh for the field's response in a reduced basis) and 2.0 h (96 k-points, 720-point non-uniform k-mesh for the field's response in a reduced basis) on 16 vCPUs (Intel Xeon)."]}}